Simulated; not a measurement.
{"formula": "CuCoO2", "space_group": "R-3m", "property": "dielectric response", "method": {"name": "r²SCAN+U (U = 2.3 eV on Co) perturbation theory, at 0 K", "program": "dft", "known_error": "In our tests against measurements, in r²SCAN without a U, electronic permittivities over 5, in transition metals' compounds, were typically 16% too high (12 crystals), and static ones under 20 in those compounds were 13% off (10, mostly measured at room temperature)."}, "notes": ["In our tests on crystals that have gaps under 1.5 eV and no Pb or Bi, the electronic permittivity was up to 40% off.", "Our six compounds of Cu had electronic permittivities 15 to 38% too high.", "The indices and the reflectance, at normal incidence, hold well below the gap and above the vibrations, and the polarisability is by Clausius and Mossotti's relation. A single permittivity is a mean over directions, and the single index and the reflectance follow from the mean electronic permittivity. The principal indices are listed lowest first, and the birefringence is their spread.", "Tensors have x along a and y in the plane of a and b, and a Born tensor is that of the atom at its site's listed position, with a row for each direction of the field.", "The listed frequencies are harmonic, at Γ and transverse, with each degenerate set given once. Stability away from Γ wasn't calculated.", "The remaining notes are on the crystal's structure and ground state.", "r²SCAN+U puts Cu's and Ag's filled d levels too high, so such a compound's gap is typically 0.8 to 1.5 eV too narrow, and can close."], "caution": "Some of these results are doubtful; see the notes after them.", "structure": {"cell": {"a": 2.837, "c": 16.887}, "sites": [["Cu", "3a", 0, 0, 0], ["Co", "3b", 0, 0, 0.5], ["O", "6c", 0, 0, 0.1088]], "relaxed_in": "r²SCAN+U (U = 2.3 eV on Co)", "starting_structure": "a guess, made by putting other elements into another crystal's structure, and relaxing or resizing it with learned potentials"}, "values": {"static_permittivity": 10.7, "electronic_permittivity": 9.12, "ionic_permittivity": 1.58, "refractive_index": 3.02, "principal_refractive_indices": [2.81, 3.12, 3.12], "birefringence": 0.309, "reflectance_below_the_gap": 0.253, "electronic_polarisability_Å3_per_formula_unit": 6.84, "static_permittivity_tensor": [[11.8, 0, 0], [0, 11.8, 0], [0, 0, 8.47]], "electronic_permittivity_tensor": [[9.73, 0, 0], [0, 9.73, 0], [0, 0, 7.9]], "born_charges_e": [{"site": "Cu", "mean": 0.88, "tensor": [[0.67, 0, 0], [0, 0.67, 0], [0, 0, 1.32]]}, {"site": "Co", "mean": 2.42, "tensor": [[3.04, 0, 0], [0, 3.04, 0], [0, 0, 1.16]]}, {"site": "O", "mean": -1.65, "tensor": [[-1.86, 0, 0], [0, -1.86, 0], [0, 0, -1.24]]}], "infrared_active_frequencies_cm-1": [146, 385, 618, 741], "permittivity_that_each_adds": [0.09, 0.01, 1.3, 0.18], "other_optical_frequencies_cm-1": [513, 716], "highest_polar_longitudinal_frequency_cm-1": 766}, "ground_state": {"method": "r²SCAN+U", "program": "dft", "energy_above_hull_meV_per_atom": 0, "magnetic_order": "none"}, "notes_on_the_results": {"notes": ["The k-mesh may be coarse for the vibrations. It wasn't refined further, since a small error in their forces would change the static permittivity by under 4%.", "Of the 1.58 that the ions add to the mean permittivity, 1.30 comes from the vibration at 618 cm⁻¹ (kinetic energy 69% O and 30% Co) and 0.18 from that at 741 cm⁻¹ (78% O and 15% Co). The polar vibrations' mean frequency, weighted by what each adds and taken over inverse squares, is 441 cm⁻¹.", "The lowest optical vibration's kinetic energy is 58% Cu and 32% Co, and the highest one's 78% O and 15% Co.", "The structure's symmetry forbids piezoelectricity.", "The remaining notes are on the crystal's structure and ground state.", "The crystal's relaxation began in space group C2/m with 4 atoms in the primitive cell, and ended within 0.03 Å of the higher symmetry of space group R-3m.", "One compound that might be among its lowest competing phases, Cu₅Co₁₉O₃₂ (structure by analogy, space group R3m, with 56 atoms in its primitive cell), went uncalculated, so the energy above the hull may be too low."]}, "run_times": {"this_property": ["r²SCAN+U DFPT Γ-point phonons, permittivity and Born charges with their ground state (4 atoms, 400 k-points, further k-points of its own for the field's response): 52 s on 4 vCPUs (Intel Xeon)."]}}